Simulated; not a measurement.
{"formula": "NbPd2Au6", "space_group": "C2/m", "property": "optical response and colour of a metal", "method": {"name": "r²SCAN", "program": "dft", "known_error": "In our tests on 21 metals, its reflectance near 633 nm missed the measured one by 4 percentage points in the median, but by 19 to 28 in copper, TiN and AuAl₂, and in an earlier test by 38 in VN."}, "notes": ["The spectrum is that of independent particles, without local fields or spin–orbit coupling. The free electrons' damping isn't calculated, but taken as 0.1 eV. The transitions between bands are smeared by 0.1 eV, and their lifetimes, which would smooth peaks and dips, are left out.", "A reflectance is a flat surface's at normal incidence, and the colour is that of its mirror reflection in daylight. They and ε are means over polarisations. The film is free-standing and has that mean ε, and the sunlight is AM1.5G. The sphere is far smaller than the wavelength, and a value for a range is a mean over photon energy.", "r²SCAN puts the filled d bands of Au too high, so any transitions from them begin too low, in a true metal by some tenths of an eV.", "The lowest plasmon is taken as the first energy at which ε₁ rises through zero with an ε₂ under 2, or under 5 if that zero is sharp."], "values": {"unscreened_plasma_energy_of_free_electrons_eV": 3.63, "least_unscreened_plasma_energy_over_polarisations_eV": 3.19, "polarisation_of_plasmon_and_onset": "in the direction in which the crystal conducts best", "lowest_plasmon_eV": null, "interband_onset_eV": null, "reflectance_percent": {"450 nm": 66, "550 nm": 63, "633 nm": 60, "650 nm": 59}, "permittivity_at_633_nm": {"ε1": 8.9, "ε2": 34}, "interband_ε2": {"0.5 eV": 64, "0.75 eV": 40, "1 eV": 32, "1.25 eV": 28, "1.5 eV": 29, "2 eV": 35, "3 eV": 15, "5 eV": 6.3}, "colour_CIELAB": {"L*": 83, "a*": -2, "b*": -3, "C*": 3}, "sunlight_absorbed_by_an_opaque_piece_percent": 39, "daylight_through_a_10_nm_film_percent": 11, "width_of_hyperbolic_range_eV": 0.0, "absorption_of_a_small_sphere_in_water_um2_per_um3": {"400 to 700 nm": 10, "700 to 1350 nm": 4.0}, "mean_interband_ε2_from_800_to_2500_nm": 36}, "structure": {"cell": {"a": 12.53, "b": 3.948, "c": 6.496, "beta": 108.91}, "sites": [["Nb", "2a", 0, 0, 0], ["Pd", "4i", 0.4496, 0, 0.6768], ["Au", "4i", 0.1089, 0, 0.6725], ["Au", "4i", 0.2183, 0, 0.3355], ["Au", "4i", 0.3383, 0, 0.9935]], "relaxed_in": "r²SCAN", "starting_structure": "a calculated one from the Alexandria database"}, "ground_state": {"method": "r²SCAN", "program": "dft", "energy_above_hull_meV_per_atom": 49, "magnetic_order": "none"}, "notes_on_the_results": {"notes": ["The free electrons' plasma energy is 3.63 eV (4.0 along b, 3.7 at 11° from a and 3.2 at 30° from c). The plasmon is given for light polarised in the direction in which the crystal conducts best. That polarisation's ε₁ first rises through zero at 1.23 eV, but with an ε₂ of 23 that is too damped to count as a plasmon. That polarisation has no plasmon up to 24 eV.", "Up to 8 eV, the mean ε₂ of the transitions between bands has a local peak of 36 at 2.2 eV. For light polarised in the direction in which the crystal conducts best, the ε₂ of the transitions between bands is already over 1 at 0.3 eV, the lowest energy that is looked at, so no onset is given.", "At 633 nm, by axis, ε is −2.0 + 31i at 3° from a, 8.2 + 30i along b and 20 + 41i nearly perpendicular to the ab plane. Depending on the polarisation, the reflectance runs from 57 to 62%, a contrast of 5 points.", "The absorption of a small sphere of it in water has no strong, clear peak between 0.5 and 5 eV, but rises to 81 μm² per μm³ by 5 eV. The sphere's plasmon needs ε₁ near −3.5 and a small ε₂.", "From 0.66 eV to 1.22 eV, ε₁ is negative for one polarisation and positive for another, and that is the widest of several such stretches. But to count as hyperbolic it has to be larger in size than ε₂ in both, and no such range is 0.05 eV wide. Within that stretch it comes nearest at 0.88 eV, where ε is −15 + 35i along b and 12 + 28i nearly perpendicular to the ab plane."]}, "run_times": {"this_property": ["r²SCAN single point with independent-particle optics (9 atoms, 432 k-points, 144 bands, k·p interpolation between the k-points): 3.6 min on 4 vCPUs (AMD EPYC)."]}}